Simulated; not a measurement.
{"formula": "Ba2MgPtAu", "space_group": "P4/nmm", "property": "Mössbauer parameters", "of": {"nucleus": "197Au"}, "method": {"name": "r²SCAN", "program": "dft", "known_error": "Those of linear gold(I) were 11 to 38% too small, and those of square-planar gold(III) up to 1.9 mm/s off, most of all where the measured one is near zero."}, "notes": ["Spin–orbit coupling is left out, which can move the gradients at and beside Pt and Au. In our tests it moved some heavy elements' by next to nothing, and Bi's in Bi₂Se₃ by over half.", "The line was fitted to shifts from −1.47 to +2.45 mm/s, so one outside that range may be further off."], "values": {"sites": {"Au": {"isomer_shift_mm_per_s": null, "quadrupole_splitting_mm_per_s": -0.53, "Vzz_1e21_V_per_m2": -4.98, "asymmetry": 0, "Vzz_axis": "along c"}}}, "structure": {"origin_choice": 2, "cell": {"a": 4.508, "c": 15.67}, "sites": [["Ba", "2c", 0.25, 0.25, 0.1973], ["Ba", "2c", 0.25, 0.25, 0.5955], ["Mg", "2a", 0.75, 0.25, 0], ["Pt", "2c", 0.25, 0.25, 0.3913], ["Au", "2c", 0.25, 0.25, 0.8974]], "relaxed_in": "r²SCAN", "starting_structure": "a calculated one from the Alexandria database"}, "ground_state": {"method": "r²SCAN", "program": "dft", "energy_above_hull_meV_per_atom": 57, "magnetic_order": "none"}, "notes_on_the_results": {"notes": ["The parameters are for atoms at rest. Velocities are for the γ ray of 77.3 keV. The splitting has the sign of eQVzz, for the ground level's tabulated quadrupole moment Q of +547 mb (Stone, IAEA, INDC(NDS)-0833, 2021).", "At Au the isomer shift comes out as +6.68 mm/s.", "By Löwdin's projections in the DFT code, Au's d orbitals hold 9.79 electrons, and dxy + dx²−y² − (dxz + dyz)/2 − dz² is −0.01, with z along the axis of Vzz. These counts move charge from anions to cations, so they compare only between sites with like neighbours, and to about 0.03 electron. A positive imbalance makes Vzz more positive, but uneven p orbitals, which aren't counted, often outweigh it.", "The isomer shift is against a source in Pt, from the density at the nucleus by a straight line that is fitted to the measured shifts of 12 sites. It misses those by nearly a fifth of their range, so the shift isn't given as a value."]}, "run_times": {"this_property": ["r²SCAN single point with electric field gradients (10 atoms, 1,296 k-points): 63 s on 4 vCPUs (Intel Xeon).", "r²SCAN single point with electric field gradients on a coarser k-mesh as a check (10 atoms, 588 k-points): 64 s on 4 vCPUs (Intel Xeon).", "r²SCAN single point (10 atoms, 288 k-points): 60 s on 4 vCPUs (Intel Xeon).", "Together these used 12 vCPU-minutes."]}}